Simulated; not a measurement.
{"formula": "Sr3Ag2Sc2O5S2", "space_group": "I4/mmm", "property": "Seebeck coefficient against doping and temperature", "of": {"carriers": "holes"}, "method": {"name": "Boltzmann equation at a constant relaxation time, on HSE06's bands with spin–orbit coupling, as our own script fitted them to its levels and r²SCAN's", "program": "The DFT code and BoltzTraP2 26.3.1", "known_error": "In our only tests with gaps over 1 eV in r²SCAN, on three oxides and TiCoSb, whose gaps reach 2.2 eV, it fell short of all 14 measured coefficients, typically by a third. Our checks add no k-points between the lines that a note describes, so a value can occasionally be off by several times what they show, above all where many bands cross near an edge, as in a supercell."}, "notes": ["Each mass is that of one parabolic band with as many holes and the same conductivity or Seebeck coefficient.", "While one sign of carrier conducts, the coefficient depends on how the relaxation time changes with energy, and not on its length. The second set of values has scattering in proportion to the density of states, which in doped crystals missed measurements by more, nearly always falling short, and sometimes had the wrong sign.", "The highest power factor is sought among the dopings of 10¹⁷ to 10²¹ per cm³ that give the coefficient the carriers' own sign, and leave the Fermi level within 0.5 eV of the gap.", "Doping only moves the Fermi level in the static crystal's bands, which is crude at 10²¹ per cm³. Phonon drag and polarons are left out, and whether the crystal can be so doped or so heated isn't calculated.", "The remaining notes are on the crystal's structure and ground state.", "r²SCAN puts Cu's and Ag's filled d levels too high, so such a compound's gap is typically 0.8 to 1.5 eV too narrow, and can close."], "caution": "Some of these results are doubtful; see the notes after them.", "structure": {"cell": {"a": 4.109, "c": 27.168}, "sites": [["Ag", "4d", 0, 0.5, 0.25], ["Sr", "2a", 0, 0, 0], ["Sr", "4e", 0, 0, 0.1368], ["Sc", "4e", 0, 0, 0.4275], ["O", "2b", 0, 0, 0.5], ["O", "8g", 0, 0.5, 0.0816], ["S", "4e", 0, 0, 0.3136]], "relaxed_in": "r²SCAN", "starting_structure": "a calculated one from the Open Quantum Materials Database"}, "values": {"net_doping_per_cm3": [1e+18, 1e+19, 1e+20, 1e+21], "seebeck_coefficient_microvolt_per_K": {"300 K": [614, 416, 219, 49], "600 K": [675, 477, 279, 88], "900 K": [710, 511, 313, 119]}, "seebeck_coefficient_with_scattering_by_density_of_states_microvolt_per_K": {"300 K": [600, 402, 206, 37], "600 K": [660, 462, 264, 69], "900 K": [690, 492, 293, 94]}, "seebeck_coefficient_by_axis_microvolt_per_K": {"a": {"300 K": [614, 416, 219, 49], "600 K": [675, 477, 279, 88], "900 K": [710, 511, 313, 119]}, "c": {"300 K": [null, null, null, null], "600 K": [null, null, null, null], "900 K": [null, null, null, null]}}, "conductivity_over_relaxation_time_1e18_per_ohm_m_s": {"300 K": [0.021, 0.21, 2.1, 17], "600 K": [0.019, 0.19, 1.8, 15], "900 K": [0.016, 0.16, 1.6, 14]}, "conductivity_over_relaxation_time_by_axis_1e18_per_ohm_m_s": {"a": {"300 K": [0.032, 0.32, 3.1, 25], "600 K": [0.028, 0.28, 2.7, 23], "900 K": [0.024, 0.24, 2.4, 20]}, "c": {"300 K": [null, null, null, null], "600 K": [null, null, null, null], "900 K": [null, null, null, null]}}, "fermi_level_below_the_valence_band_top_eV": {"300 K": [-0.13, -0.07, 0.0, 0.13], "600 K": [-0.3, -0.18, -0.06, 0.12], "900 K": [-0.49, -0.32, -0.13, 0.1]}, "conductivity_mass_in_electron_masses": {"300 K": [1.3, 1.3, 1.3, 1.7], "600 K": [1.5, 1.5, 1.5, 1.8], "900 K": [1.7, 1.7, 1.8, 2.1]}, "seebeck_mass_in_electron_masses": {"300 K": [2.5, 2.5, 2.4, 1.6], "600 K": [2.0, 2.0, 2.0, 1.6], "900 K": [1.8, 1.8, 1.7, 1.5]}, "highest_power_factor_over_relaxation_time_1e10_W_per_m_K2_s": {"300 K": 11, "600 K": 18, "900 K": 23}, "doping_at_that_power_factor_per_cm3": {"300 K": 2e+20, "600 K": 3e+20, "900 K": 5e+20}, "seebeck_coefficient_at_that_power_factor_microvolt_per_K": {"300 K": 171, "600 K": 178, "900 K": 182}, "gap_of_these_bands_eV": 2.51}, "ground_state": {"method": "r²SCAN", "program": "dft", "energy_above_hull_meV_per_atom": 60, "magnetic_order": "none"}, "notes_on_the_results": {"notes": ["The bands are r²SCAN's, corrected by a fit to HSE06's own levels at 36 k-points. Near the edges the fit misses a point that is left out of it by about 2 meV, on average.", "The bands have a gap of 2.51 eV, against a gap of 1.87 eV in r²SCAN with spin–orbit coupling.", "The sums count the calculated bands' states within 1.2 eV of the band edges, with BoltzTraP2's limit on the Fermi function's argument (fd._FD_XMAX) set to 60. For the second set, our script finds the mean squared velocity at each energy in bins of 0.005 meV, on up to eight randomly shifted k-meshes.", "BoltzTraP2 interpolated the bands from 164 k-points that symmetry leaves distinct, and misses further points near the edges by about 2 meV. The crystal's lattice planes lie up to 13.6 Å apart, so each k-point near a band edge was put on a line of 12 across the zone, at right angles to those planes. As a check, the sums were repeated with lines of half as many, and with a Fourier series that is smoother from one line to the next, each time with other random shifts. That changes the given tables of Seebeck coefficients and conductivities by 5% or less, with a coefficient's size taken as at least 86 μV/K and at most 500. Any that it changes by over 5%, or doesn't give, is null, as is an axis's coefficient wherever its conductivity is. So is any mass or power factor that rests on one, or itself changes by over 10%, or whose best doping isn't settled. The values along an axis are null wherever it conducts under 2% as well as the best, since the fit's errors of a few meV can exceed the bands' own dispersion along it.", "The values without an axis are for grains of all orientations side by side. It can conduct under 5% as well along c as it does at best, so the coefficient there is of little use."]}, "run_times": {"this_property": ["r²SCAN+SOC single point with band energies, 5 runs (14 atoms, 49 k-points): from 11 s (bands at 7 k-points) to 46 s (bands at 48 k-points) on 16 vCPUs (Intel Xeon), summing to 1.9 min.", "Gaussian-process model of a hybrid's correction to the bands, 3 runs: 2 s each on 4 vCPUs (AMD EPYC), summing to 6 s.", "HSE06+SOC single point with band energies, 3 runs (14 atoms, 25 k-points, light settings): from 1.8 min (bands at 9 k-points) to 3.0 min (bands at 12 k-points) on 16 vCPUs (Intel Xeon), summing to 6.7 min.", "r²SCAN+SOC single point with band energies (14 atoms, 49 k-points, bands at 106 k-points): 61 s on 16 vCPUs (Intel Xeon).", "BoltzTraP2, band interpolation and Boltzmann transport, 3 runs (14 atoms, 6 bands): from 13 s (164 irreducible k-points) to 17 s (96 irreducible k-points) on 4 vCPUs (Intel Xeon), summing to 47 s.", "Together these used 2.6 vCPU-hours."]}}